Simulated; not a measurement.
{"formula": "Y2Fe3", "space_group": "Cmce", "property": "band gap", "method": {"name": "HSE06, without phonons or spin–orbit coupling", "program": "dft", "known_error": "In our tests HSE06 closed several narrow gaps, of up to 0.3 eV, and an optical one of 0.75 eV. A zero can also be false where the real crystal has a lower symmetry."}, "notes": ["The remaining notes are on the crystal's structure and ground state.", "r²SCAN puts the magnetic metals Cr, Fe and Co too low in energy beside many of their compounds, so one that has been made can seem unstable, most of all where that element is among its competing phases.", "r²SCAN can give a metal moments that are too large, or that the real one lacks, and can choose the wrong order."], "values": {"band_gap_eV": 0.0}, "structure": {"cell": {"a": 4.958, "b": 9.961, "c": 7.711}, "sites": [["Y", "8f", 0, 0.1549, 0.4044], ["Fe", "4a", 0, 0, 0], ["Fe", "8e", 0.25, 0.4137, 0.25]], "relaxed_in": "r²SCAN", "starting_structure": "a calculated one from the Open Quantum Materials Database"}, "ground_state": {"method": "r²SCAN", "program": "dft", "energy_above_hull_meV_per_atom": 110, "band_gap_eV": 0.0, "magnetic_order": "antiferromagnetic"}, "run_times": {"this_property": ["HSE06 single point with band energies (20 atoms, 54 k-points, bands at 16 k-points, spin-polarised): 2.2 min on 32 vCPUs (AMD EPYC).", "HSE06 single point (20 atoms, 54 k-points, spin-polarised): 1.8 min on 16 vCPUs (AMD EPYC).", "Together these used 1.7 vCPU-hours."]}}